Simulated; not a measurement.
{"formula": "Sc2Se3", "space_group": "C2/m", "property": "point defect", "of": {"defect": "F on Se's site", "site": ["Se", "4i", 0.2565, 0, 0.7514]}, "method": {"name": "DD-RSH-CAM supercell at one k-point, with the atoms held where r²SCAN left them after a search in PBEsol, and corrected for its size", "program": "VASP 6.6.1, with our DFT code for the band gap and the permittivities, and pydefect 0.10.1 for the correction", "known_error": "Seventeen donors' levels were 0.19 eV from measured ones on average, but the six deeper than 0.1 eV were 0.4 off and the worst 1.7."}, "notes": ["Charges from +1 to −1 were calculated, in a supercell of 50 atoms whose images lie 10.9 Å apart. There, at one mean-value k-point, away from Γ, VASP relaxed twelve defect structures with PBEsol, and then, with r²SCAN, the best at each charge that the defect held. A relaxation stops, often at its first step in the second functional, once it is predicted to gain under 4 meV more in the first or 8 meV in the second, and that gain is counted. One that runs out of steps may have up to 50 meV left. The size correction (after Kumagai and Oba) uses a static permittivity of 22 to 24 by axis. Of two sites it is on the one that is lowest at a charge of +1, by 0.08 eV in PBEsol. Its other charges were started only there, and on another site its levels may differ.", "Only the nearest neighbours are listed, so longer bonds may be left out.", "A shallow level's depth isn't the hybrid's own, since the model takes its mass and permittivity from the study in r²SCAN."], "caution": "Some of these results are doubtful; see the notes after them.", "values": {"host_band_gap_eV": 1.65, "stable_charges": [1, 0], "transition_levels": [{"charges": "+1/0", "above_valence_band_eV": 1.63, "below_conduction_band_eV": 0.01, "kind": "shallow donor"}]}, "structure": {"cell": {"a": 6.67, "b": 11.542, "c": 6.666, "beta": 109.55}, "sites": [["Sc", "2a", 0, 0, 0], ["Sc", "2d", 0, 0.5, 0.5], ["Sc", "4g", 0, 0.3339, 0], ["Se", "4i", 0.2565, 0, 0.7514], ["Se", "8j", 0.2487, 0.3362, 0.7553]], "relaxed_in": "r²SCAN", "starting_structure": "a calculated one from the Alexandria database"}, "ground_state": {"method": "r²SCAN", "program": "our DFT code", "energy_above_hull_meV_per_atom": 0, "magnetic_order": "none"}, "notes_on_the_results": {"notes": ["VASP then ran DD-RSH-CAM on two of the defect's structures and on the perfect cell, with the atoms held. Those are the states that were stable in r²SCAN or might become so, and the hybrid hasn't tested any other charge. The valence-band top is the perfect cell's highest level, moved by r²SCAN's step from its k-point to the true top, and the gap of 1.6 eV is DD-RSH-CAM's by our DFT code. DD-RSH-CAM's share of exact exchange falls from 100% at short range to 12% at long range, which is the inverse of the crystal's electronic permittivity, and is half way between at 0.4 Å.", "As the Fermi level rises through the gap, the defect's charge goes from +1 to 0. (+1/0) is shallow: no deeper state of its electron was found, and a hydrogen-like model with a calculated band mass of 0.44 free-electron masses binds it by roughly 0.012 eV. No negative state was found to be stable in the gap.", "Counting from the valence-band top, the study from r²SCAN's energies, in HSE06's gap of 1.4 eV, has (+1/0) shallow, about 0.012 eV from the conduction-band bottom by a hydrogen-like model.", "At a charge of +1, it has 2 Sc at 2.09 to 2.12 Å, where Se had 4 Sc at 2.69 to 2.75 Å (of which 2 Sc are now 2.93 to 3.65 Å away), and lies 0.7 Å off the site.", "In DD-RSH-CAM some of the charge is in a band at a charge of 0, so that state is left out.", "At a charge of −1 the extra electrons spread widely from each of the search's usual starting structures that settled in PBEsol, whose conduction band lies too low. So four distorted starting structures were relaxed again at a k-point where that band lies 0.36 eV higher. None gave a settled structure with those electrons localised in the gap. A DX centre isn't ruled out.", "These further numbers aren't settled. A state at a charge of 0 isn't counted, since some of the charge is in a band. If it is counted, then by DD-RSH-CAM's own states, at +1 and 0, (+1/0) lies 0.19 eV inside the conduction band. The energy of so spread an electron depends on the cell. At its one k-point, the perfect crystal's lowest empty level lies 0.47 eV above the conduction-band bottom, and the electron gains up to 0.20 eV by exchange with itself.", "Another form of this crystal is 2 meV per atom lower, so this one may be unstable to a distortion that this supercell can't hold.", "The remaining notes are on the crystal's structure and ground state.", "At its size, the gap in r²SCAN is typically 20 to 40% too narrow, by our tests, and can be under half the real one."]}, "run_times": {"this_property": ["Our DFT code, r²SCAN DFPT permittivity and Born charges with their ground state (10 atoms, 4×4×4 k-mesh, 6×6×6 k-mesh for the density and further k-points of its own for the field's response): 83 s on 16 vCPUs (AMD EPYC).", "Our DFT code, RPA@r²SCAN dielectric matrix at one q-point with its ground state (10 atoms, 3 k-points, 1,009 empty bands, 150 eV screening cutoff): 17 s on 16 vCPUs (AMD EPYC).", "Our DFT code, DD-RSH-CAM single point (10 atoms, 4×4×4 k-mesh): 96 s on 16 vCPUs (AMD EPYC).", "Our DFT code, r²SCAN single point (10 atoms, 36 k-points): 6 s on 4 vCPUs (AMD EPYC).", "Our DFT code, HSE06 single point (10 atoms, 4×4×4 k-mesh): 45 s on 16 vCPUs (AMD EPYC).", "Our DFT code, r²SCAN single point with band energies (10 atoms, 84 k-points, bands at 4 k-points): 13 s on 4 vCPUs (AMD EPYC).", "Our DFT code, r²SCAN DFPT Γ-point phonons, permittivity and Born charges with their ground state (10 atoms, 4×4×4 k-mesh, 6×6×6 k-mesh for the density and further k-points of its own for the field's response): 92 s on 16 vCPUs (AMD EPYC).", "pydefect, finite-size charge corrections, 11 runs: 2 to 3 s each on 4 vCPUs, summing to 28 s.", "Its runs, timed or not, include those on the perfect crystal, and the semilocal search for the defect's structures."]}}